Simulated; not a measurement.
{"formula": "MoS2", "space_group": "P6_3/mmc", "property": "point defect", "of": {"defect": "Sc on Mo's site"}, "method": {"name": "DD-RSH-CAM supercell at one k-point, with the atoms relaxed from where r²SCAN+rVV10 left them after a search in PBEsol, and corrected for its size, with r²SCAN+rVV10's changes of energy in a larger supercell of 114 atoms", "program": "VASP 6.6.1, with our DFT code for the band gap and the permittivities, and pydefect 0.10.1 for the correction", "known_error": "This sort of defect wasn't checked systematically, but donors' levels deeper than 0.1 eV were 0.4 eV from measured ones on average, and anion vacancies' 0.2 eV; those tests had no larger supercell and no relaxation in the hybrid. This method failed a later check on 3d metals on a host atom's site, though it would have passed without the cases in Ge. It missed 4 of 13 measured levels, and we allowed at most a fifth. With each missed one put at a band edge, it was off by 27% of the gap on average, and a guess of mid-gap by 28%. That leaves out 32 more, which it hadn't settled or hadn't been run for. Of the 8 in hosts other than Ge it missed 1, and was off by 19%, against that guess's 23%."}, "notes": ["Charges from +1 to −2 were calculated, in a supercell of 54 atoms whose images lie 9.5 Å apart. There, at one mean-value k-point, away from Γ, VASP relaxed 15 defect structures with PBEsol, and then, with r²SCAN+rVV10, the best at each charge that the defect held. A relaxation stops, often at its first step in the second functional, once it is predicted to gain under 4 meV more in the first or 8 meV in the second, and that gain is counted. One that runs out of steps may have up to 50 meV left. The size correction (after Kumagai and Oba) uses a static permittivity of 5.8 to 14.8 by axis.", "Where Sc has a partly filled d or f shell, its levels are less sure, since its starting structures and spins come from semilocal functionals, and a hybrid too can misplace such a shell.", "No charge more negative than −2 was calculated, though it may reach one, so a level may be missing. This Sc has three valence electrons fewer than the Mo that it replaces, so the defect could take electrons as far as a charge of −3, and may well have further acceptor levels. Only the nearest neighbours are listed, so longer bonds may be left out."], "caution": "The crystal's structure or ground state is in some doubt; see the notes after the results.", "structure": {"cell": {"a": 3.173, "c": 12.435}, "sites": [["Mo", "2c", "1/3", "2/3", 0.25], ["S", "4f", "1/3", "2/3", 0.6249]], "relaxed_in": "r²SCAN+rVV10", "starting_structure": "a measured one from the Crystallography Open Database"}, "values": {"host_band_gap_eV": 1.47, "stable_charges": [0, -1, -2], "further_charges_may_be_stable": true, "transition_levels": [{"charges": "0/-1", "above_valence_band_eV": 0.12, "below_conduction_band_eV": 1.35}, {"charges": "-1/-2", "above_valence_band_eV": 0.96, "below_conduction_band_eV": 0.51}]}, "ground_state": {"method": "r²SCAN+rVV10", "program": "our DFT code", "energy_above_hull_meV_per_atom": 0, "magnetic_order": "none"}, "notes_on_the_results": {"notes": ["VASP then relaxed the perfect cell and four of the defect's structures in DD-RSH-CAM, on the same lattice but without dispersion forces. The perfect cell's atoms moved by up to 0.02 Å, which gained 0.23 eV, and the defect's structures were given the same moves beforehand. The valence-band top is the perfect cell's highest level, moved by r²SCAN's step from its k-point to the true top. The gap of 1.47 eV is DD-RSH-CAM's by our DFT code on r²SCAN's structure, less the 0.01 eV by which relaxing narrowed it at the cell's k-point. DD-RSH-CAM's share of exact exchange falls from 100% at short range to 8% at long range, which is the inverse of the crystal's electronic permittivity, and is half way between at 0.3 Å. Where a band edge is made of d levels whose shell isn't full, DD-RSH-CAM's gap can be far too wide: by 1 to 3 eV in the monoxides from MnO to NiO (Liu et al., 2020, J. Phys.: Condens. Matter 32, 015502). In our tests it is 0.7 eV too wide in TiO₂, whose shell is empty, and in LiCoO₂, whose cobalt has no moment, it is 6.5 eV where HSE06 gives 4.2.", "With r²SCAN+rVV10, VASP also relaxed the states that are stable or nearly so in a larger supercell, of 114 atoms whose images lie 13.8 Å apart, and corrected them likewise. That changed their energies by −0.13 eV at 0, −0.22 eV at −1 and −0.22 eV at −2. DD-RSH-CAM wasn't run in that cell, and its energies at those charges are given the same changes.", "As the Fermi level rises through the gap, the defect's charge goes from 0 to −1, then −2. (0/−1) lies 0.12 eV above the valence-band top and 1.35 eV below the conduction-band bottom. (−1/−2) lies 0.96 eV above the valence-band top and 0.51 eV below the conduction-band bottom. No positive state was found to be stable in the gap (though the crossing (+1/0) lies only 0.40 eV inside the valence band).", "Counting from the valence-band top, the study from r²SCAN+rVV10's energies, in HSE06's gap of 1.5 eV, has (0/−1) at 0.17 eV; (−1/−2) at 0.93 eV. That puts (0/−1) 1.30 eV and (−1/−2) 0.55 eV below HSE06's conduction-band bottom.", "At a charge of −1, it has 6 S at 2.47 to 2.49 Å, where Mo had 6 S at 2.39 Å. At a charge of −2, with one unpaired electron and 76% of the atoms' spin on six Mo, it has 6 S at 2.48 Å, where Mo had 6 S at 2.39 Å. At a charge of 0, with one unpaired electron and 86% of the atoms' spin on six Mo, it has 6 S at 2.49 Å, where Mo had 6 S at 2.39 Å.", "The defect's own relaxation in DD-RSH-CAM gained 0.02 eV at +1, 0.01 eV at 0, 0.01 eV at −1 and 0.01 eV at −2.", "The functionals r²SCAN+rVV10, HSE06 and DD-RSH-CAM agree that this defect can turn negative (an acceptor level), and that it is stable at a charge of 0, −1 and −2. A level counts here however deep it is, and needn't dope the crystal. Further charges may be stable in each. Of the levels that can be compared, (0/−1) differs most: r²SCAN+rVV10, HSE06 and DD-RSH-CAM put it 12%, 8% and 8% of the way up their gaps, and differ by 4% of the gap. These results aren't independent: each hybrid starts from r²SCAN+rVV10's structures and spins and tries no other charge, and r²SCAN+rVV10 takes HSE06's band edges.", "Across a series of dopants on Mo's site in this crystal, r²SCAN+rVV10, HSE06 and DD-RSH-CAM agree on the trend of the levels that all three give as values. Among 20 dopants, 224 pairs of those levels have the same charges and lie at least 5% of the gap apart in some functional, and all three put 224 of these pairs in the same order. That leaves out any level that one of them doesn't settle, on which they may agree less. On whether a dopant can turn positive, negative, both or neither anywhere in the gap, they agree for 19 of the 20 whose stable charges all three give.", "The remaining notes are on the crystal's structure and ground state.", "At its size, the gap in r²SCAN+rVV10 is typically 20 to 40% too narrow, by our tests, and can be under half the real one."]}, "run_times": {"this_property": ["Our DFT code, r²SCAN DFPT permittivity and Born charges with their ground state (6 atoms, 243 k-points, further k-points of its own for the field's response): 32 s on 4 vCPUs (Intel Xeon).", "Our DFT code, RPA@r²SCAN dielectric matrix at one q-point with its ground state (6 atoms, 9 k-points, 973 empty bands, 150 eV screening cutoff): 5 s on 16 vCPUs (AMD EPYC).", "Our DFT code, DD-RSH-CAM single point (6 atoms, 243 k-points): 16 s on 16 vCPUs (AMD EPYC).", "Our DFT code, DD-RSH-CAM's screened stand-in single point with band energies (6 atoms, 243 k-points, bands at 4 k-points): 43 s on 16 vCPUs (AMD EPYC).", "Our DFT code, r²SCAN single point, 2 runs (6 atoms): 4 s (98 k-points) and 9 s (432 k-points) on 4 vCPUs (Intel Xeon).", "Our DFT code, r²SCAN single point with band energies, 4 runs (6 atoms): from 7 s (98 k-points, bands at 8 k-points) to 11 s (98 k-points, bands at 79 k-points) on 4 vCPUs (Intel Xeon), summing to 34 s.", "Our DFT code, HSE06 single point with band energies (6 atoms, 243 k-points, bands at 4 k-points): 47 s on 16 vCPUs (Intel Xeon).", "Our DFT code, r²SCAN DFPT Γ-point phonons, permittivity and Born charges with their ground state (6 atoms, 243 k-points, further k-points of its own for the field's response): 12 s on 16 vCPUs (Intel Xeon).", "pydefect, finite-size charge corrections, 21 runs: 2 to 4 s each on 4 vCPUs, summing to 49 s.", "Its runs, timed or not, include those on the perfect crystal, and the semilocal search for the defect's structures."]}}